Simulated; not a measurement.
{"formula": "FeIr5", "space_group": "Cmmm", "property": "relaxed structure and formation energy", "method": {"name": "r²SCAN", "program": "dft", "known_error": "On magnetic metals in our tests, it missed measured formation enthalpies by 0.08 eV per atom and volumes by 2% on average. Its competing phases and elements may have used one too. Put on one zero, their energies agreed within 0.13 meV per atom in nine of ten, but about one magnetic run in fifty ended in another state."}, "notes": ["A learned potential took the relaxation's first steps, and DFT finished it. No distortion of lower symmetry was looked for, except any that an order of spins or orbitals brings, so the crystal may be unstable against one.", "The values with spin–orbit coupling rest on a further run, with no atom moved and the spins started along c. All the others leave it out.", "The hull is built from a list of measured and predicted phases of these elements, in the same method. Most of those were relaxed by a learned potential and then loosely by DFT, which in a few left the potential's cell as it was.", "In our tests the cohesive energies of 22 transition metals missed by 0.4 eV per atom on average, and a compound carries its elements' errors in proportion.", "The states at the Fermi level are averaged over about 0.1 eV.", "A label such as Ir1 counts that element's sites, in the structure's order.", "The formation energy is relative to ferromagnetic bcc Fe and fcc Ir.", "Our list of phases has no other structure of this formula, so none was compared.", "r²SCAN puts the magnetic metals Cr, Fe and Co too low in energy beside many of their compounds, so one that has been made can seem unstable, most of all where that element is among its competing phases. In our tests, the formation energies of CoSb, Co₂P, Zr₂Co, HfCo₂, FeGe, FeSi and Cr₃Si lay about 0.1 to 0.2 eV per atom above measured ones, but those of Pt's alloys with Cr or Fe (CrPt₃, FePt, FePt₃ and Fe₃Pt) lay about as far below.", "r²SCAN can give a metal moments that are too large, or that the real one lacks, and can choose the wrong order."], "structure": {"cell": {"a": 3.819, "b": 11.482, "c": 3.809}, "sites": [["Fe", "2a", 0, 0, 0], ["Ir", "2c", 0.5, 0, 0.5], ["Ir", "4i", 0, 0.3333, 0], ["Ir", "4j", 0, 0.1655, 0.5]], "relaxed_in": "r²SCAN", "before_relaxation": {"source": "a calculated one from the Alexandria database", "space_group": "Cmmm", "cell": {"a": 3.852, "b": 11.485, "c": 3.845}, "sites": [["Fe", "2a", 0, 0, 0], ["Ir", "2c", 0.5, 0, 0.5], ["Ir", "4i", 0, 0.3342, 0], ["Ir", "4j", 0, 0.1644, 0.5]]}}, "values": {"formation_energy_eV_per_atom": -0.063, "energy_above_hull_meV_per_atom": 22, "cohesive_energy_eV_per_atom": 6.78, "band_gap_eV": 0.0, "states_at_fermi_level_per_eV_per_atom": 0.77, "unenhanced_sommerfeld_coefficient_mJ_per_K2_per_mol_of_atoms": 1.82, "density_g_per_cm3": 20.22, "volume_Å3_per_atom": 13.92, "magnetic_order": "antiferromagnetic", "kind_of_order_is_decided_in_this_method": true, "net_moment_μB_per_formula_unit": 0.0, "formation_energy_with_spin_orbit_eV_per_atom": -0.068, "band_gap_with_spin_orbit_eV": 0.0, "states_at_fermi_level_with_spin_orbit_per_eV_per_atom": 0.79, "dimensions_of_bonding": 3, "is_polar": false, "nearest_neighbours_Å": {"Fe–Ir": 2.69, "Ir–Ir": 2.69}, "neighbours": {"Fe": "12 Ir (4 at 2.69 and 8 at 2.70 Å) [cuboctahedron]", "Ir1": "8 Ir (4 at 2.69 and 4 at 2.70 Å) and 4 Fe at 2.70 Å [cuboctahedron]", "Ir2": "10 Ir (8 at 2.70 and 2 at 2.71 Å) and 2 Fe at 2.70 Å [cuboctahedron]", "Ir3": "2 Fe at 2.69 Å and 10 Ir at 2.69 to 2.72 Å [cuboctahedron]"}, "shortest_distances_of_other_pairs_Å": {"Fe–Fe": 3.81}, "lowest_mixture_of_other_formulas": [{"formula": "FeIr7", "space_group": "Fm-3m", "share_of_atoms": 0.889, "formation_energy_eV_per_atom": -0.071, "structure_is_from": "Alexandria"}, {"formula": "FeIr", "space_group": "Pm-3m", "share_of_atoms": 0.111, "formation_energy_eV_per_atom": -0.2, "structure_is_by_analogy": true}], "energy_above_that_mixture_meV_per_atom": 22}, "notes_on_the_results": {"notes": ["The relaxed crystal is itself among the listed phases, one from Alexandria."]}, "run_times": {"relaxation_and_ground_state": ["The learned potential PET-OMat, first guess at the structure, which DFT may not use (6 atoms): 7 s on 4 vCPUs (Intel Xeon).", "r²SCAN single point, 11 runs: from 4 s (6 atoms, 120 k-points, spin-polarised) to 50 s (12 atoms, 540 k-points, spin-polarised) on 4 vCPUs, summing to 3.3 min.", "r²SCAN single point, 3 runs (12 atoms, spin-polarised, light settings): from 11 s (288 k-points) to 13 s (270 k-points) on 16 vCPUs (AMD EPYC), summing to 35 s.", "r²SCAN relaxation, 3 runs (spin-polarised): from 7 s (6 atoms, 480 k-points, 5 steps) to 34 s (12 atoms, 540 k-points, 4 steps) on 16 vCPUs, summing to 58 s.", "r²SCAN relaxation, 2 runs (12 atoms, 240 k-points, spin-polarised, 5 steps): 25 to 51 s each on 4 vCPUs.", "r²SCAN single point with band energies (12 atoms, 540 k-points, bands at 204 k-points, spin-polarised): 30 s on 16 vCPUs (AMD EPYC).", "r²SCAN single point with density of states (12 atoms, 108 k-points, 864-point k-mesh for the density of states, spin-polarised): 99 s on 4 vCPUs (Intel Xeon Platinum 8259CL).", "r²SCAN+SOC single point with density of states (12 atoms, 108 k-points, 864-point k-mesh for the density of states): 18 s on one H100 GPU.", "Together these used 58 vCPU-minutes and 18 s of an H100."]}}